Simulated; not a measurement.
{"formula": "Fe6Ge2Si", "space_group": "P-62m", "property": "band gap", "method": {"name": "HSE06, without phonons or spin–orbit coupling", "program": "dft", "known_error": "In our tests HSE06 closed several narrow gaps, of up to 0.3 eV, and an optical one of 0.75 eV. A zero can also be false where the real crystal has a lower symmetry."}, "notes": ["The remaining notes are on the crystal's structure and ground state.", "r²SCAN puts the magnetic metals Cr, Fe and Co too low in energy beside many of their compounds, so one that has been made can seem unstable, most of all where that element is among its competing phases.", "r²SCAN can give a metal moments that are too large, or that the real one lacks, and can choose the wrong order."], "values": {"band_gap_eV": 0.0}, "structure": {"cell": {"a": 6.446, "c": 3.04}, "sites": [["Fe", "3f", 0.262, 0, 0], ["Fe", "3g", 0.6151, 0, 0.5], ["Ge", "2c", "1/3", "2/3", 0], ["Si", "1b", 0, 0, 0.5]], "relaxed_in": "r²SCAN", "starting_structure": "a calculated one from the Open Quantum Materials Database"}, "ground_state": {"method": "r²SCAN", "program": "dft", "energy_above_hull_meV_per_atom": 53, "band_gap_eV": 0.0, "magnetic_order": "ferromagnetic"}, "notes_on_the_results": {"notes": ["Neither spin has a gap at the Fermi level in HSE06."]}, "run_times": {"this_property": ["HSE06 single point with band energies (9 atoms, 225 k-points, bands at 9 k-points, spin-polarised): 6.4 min on 16 vCPUs (AMD EPYC).", "HSE06 single point (9 atoms, 225 k-points, spin-polarised): 4.2 min on 16 vCPUs (AMD EPYC).", "Together these used 2.8 vCPU-hours."]}}